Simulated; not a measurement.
{"formula": "Sb2O5", "space_group": "C2/c", "property": "band gap under pressure", "method": {"name": "r²SCAN, from cells of slightly less and more volume with the shape and atoms relaxed, at 0 K", "program": "dft", "known_error": "In our tests of r²SCAN on nine mostly stiff crystals without moments, the gap's dE/d ln V was on average 1.0 eV from the measured one and its dE/dP 7 meV per GPa, though a soft crystal's error per GPa can be many times that."}, "notes": ["The slopes leave out spin–orbit coupling, which can change them.", "The remaining notes are on the crystal's structure and ground state.", "The gap in r²SCAN is typically 20 to 30% too narrow, by our tests."], "values": {"gap_slope_with_pressure_meV_per_GPa": 43.8, "gap_slope_with_log_volume_eV": -6.58, "least_direct_gap_slope_with_log_volume_eV": -6.66, "hydrostatic_bulk_modulus_GPa": 150}, "structure": {"cell": {"a": 12.697, "b": 4.807, "c": 5.447, "beta": 103.74}, "sites": [["Sb", "8f", 0.1381, 0.241, 0.2805], ["O", "4e", 0, 0.4191, 0.25], ["O", "8f", 0.1029, 0.0848, 0.951], ["O", "8f", 0.2026, 0.4209, 0.6234]], "relaxed_in": "r²SCAN", "starting_structure": "a measured one from the Crystallography Open Database"}, "ground_state": {"method": "r²SCAN", "program": "dft", "energy_above_hull_meV_per_atom": 0, "band_gap_eV": 1.36, "band_gap_with_spin_orbit_eV": 1.36, "magnetic_order": "none"}, "notes_on_the_results": {"notes": ["With 2% less and more volume (steps of 0.02 in ln V), and the shape and atoms relaxed, the pressure changes by +3.18 and −2.83 GPa, which is a bulk modulus of 150 GPa. Each 1% of volume changes a by 0.29%, b by 0.40% and c by 0.26%, and the angles too.", "The r²SCAN gap changes by +135 meV when squeezed and by −128 meV when stretched, so dE/d ln V is −6.58 eV and dE/dP is 43.8 meV per GPa.", "The least direct gap changes by +136 meV when squeezed and by −130 meV when stretched, so its dE/d ln V is −6.66 eV and its dE/dP is 44.3 meV per GPa."]}, "run_times": {"this_property": ["r²SCAN relaxation in a fixed cell, 7 runs (14 atoms, 240 k-points): from 15 s (2 steps) to 53 s (6 steps) on 16 vCPUs (AMD EPYC), summing to 3.7 min.", "r²SCAN single point with band energies, 3 runs (14 atoms, 60 k-points, bands at 66 k-points): 9 s each on 4 vCPUs (AMD EPYC), summing to 27 s.", "Together these used 61 vCPU-minutes."]}}